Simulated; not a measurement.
{"formula": "Cs2CaNb6Cl18", "space_group": "R-3", "property": "electric field gradients and quadrupole couplings", "method": {"name": "r²SCAN+rVV10", "program": "dft", "known_error": "In our tests on 74 crystals, 83 quadrupole couplings of various elements lay typically 10% from the measured ones, and within 25% four times in five, though small ones can be far off."}, "notes": ["The gradients are for atoms at rest. Vzz is the tensor's principal value of largest size. A coupling is the size of eQVzz/h, for the isotope's tabulated quadrupole moment Q (Stone, IAEA, INDC(NDS)-0833, 2021). A site's number counts its element's sites in the structure's order.", "The remaining notes are on the crystal's structure and ground state.", "The gap of a halide in r²SCAN+rVV10 is typically 25 to 35% too narrow, by our tests."], "structure": {"cell": {"a": 9.372, "c": 25.891}, "sites": [["Cs", "6c", 0, 0, 0.2766], ["Ca", "3a", 0, 0, 0], ["Nb", "18f", 0.0393, 0.1965, 0.5459], ["Cl", "18f", 0.0255, 0.2506, 0.9385], ["Cl", "18f", 0.0459, 0.2321, 0.3914], ["Cl", "18f", 0.0546, 0.2508, 0.1661]], "relaxed_in": "r²SCAN+rVV10", "starting_structure": "a guess, made by putting other elements into another crystal's structure, and relaxing or resizing it with learned potentials"}, "values": {"sites": {"Cs": {"Vzz_1e21_V_per_m2": 2.44, "asymmetry": 0.0, "isotope": "133Cs", "quadrupole_coupling_size_MHz": 0.203, "highest_NQR_line_MHz": 0.043}, "Ca": {"Vzz_1e21_V_per_m2": -0.35, "asymmetry": 0.0, "isotope": "43Ca", "quadrupole_coupling_size_MHz": 0.346, "highest_NQR_line_MHz": 0.074}, "Nb": {"Vzz_1e21_V_per_m2": -8.15, "asymmetry": 0.01, "isotope": "93Nb", "quadrupole_coupling_size_MHz": 63.0, "highest_NQR_line_MHz": 10.5}, "Cl1": {"Vzz_1e21_V_per_m2": 10.7, "asymmetry": 0.32, "Vzz_axis": "towards a neighbouring Nb", "isotope": "35Cl", "quadrupole_coupling_size_MHz": 21.1, "highest_NQR_line_MHz": 10.7}, "Cl2": {"Vzz_1e21_V_per_m2": -7.5, "asymmetry": 0.77, "Vzz_axis": "at 89° to its shortest bond (to Nb)", "isotope": "35Cl", "quadrupole_coupling_size_MHz": 14.8, "highest_NQR_line_MHz": 8.1}, "Cl3": {"Vzz_1e21_V_per_m2": -8.28, "asymmetry": 0.66, "Vzz_axis": "at 88° to its shortest bond (to Nb)", "isotope": "35Cl", "quadrupole_coupling_size_MHz": 16.4, "highest_NQR_line_MHz": 8.75}}}, "ground_state": {"method": "r²SCAN+rVV10", "program": "dft", "energy_above_hull_meV_per_atom": 0, "magnetic_order": "none"}, "notes_on_the_results": {"notes": ["By Löwdin's projections, Cl1's p orbital along the axis of Vzz holds 1.73 electrons, and the two across it 1.90 each on average; Cl2's p orbital along the axis of Vzz holds 1.85 electrons, and the two across it 1.72 each on average; Cl3's p orbital along the axis of Vzz holds 1.86 electrons, and the two across it 1.71 each on average. These counts move charge from anions to cations, so they compare only between sites with like neighbours, and to about 0.03 electron. In our tests an imbalance of under 0.2 electron followed the gradient poorly."]}, "run_times": {"this_property": ["r²SCAN+rVV10 single point with electric field gradients (27 atoms, 4×4×4 k-mesh): 15 s on 16 vCPUs (Intel Xeon).", "r²SCAN+rVV10 single point (27 atoms, 4×4×4 k-mesh): 13 s on 16 vCPUs (AMD EPYC).", "Together these used 7.5 vCPU-minutes."]}}